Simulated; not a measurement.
{"formula": "Y2Cu7", "space_group": "R-3m", "property": "optical response and colour of a metal", "method": {"name": "r²SCAN", "program": "dft", "known_error": "In our tests on 21 metals, its reflectance near 633 nm missed the measured one by 4 percentage points in the median, but by 19 to 28 in copper, TiN and AuAl₂, and in an earlier test by 38 in VN."}, "notes": ["The spectrum is that of independent particles, without local fields or spin–orbit coupling. The free electrons' damping isn't calculated, but taken as 0.1 eV. The transitions between bands are smeared by 0.1 eV, and their lifetimes, which would smooth peaks and dips, are left out.", "A reflectance is a flat surface's at normal incidence, and the colour is that of its mirror reflection in daylight. They and ε are means over polarisations. The film is free-standing and has that mean ε, and the sunlight is AM1.5G. The sphere is far smaller than the wavelength, and a value for a range is a mean over photon energy.", "r²SCAN puts the filled d bands of Cu too high, so any transitions from them begin too low, in a true metal by some tenths of an eV.", "The lowest plasmon is taken as the first energy at which ε₁ rises through zero with an ε₂ under 2, or under 5 if that zero is sharp. The strongest peak of energy loss can lie far higher. Over 8 eV ε₁ often grazes zero, so the plasmon can be many eV wide, and another zero could have counted. Its energy hasn't been tested against measurement."], "values": {"unscreened_plasma_energy_of_free_electrons_eV": 3.9, "least_unscreened_plasma_energy_over_polarisations_eV": 3.55, "polarisation_of_plasmon_and_onset": "along c", "lowest_plasmon_eV": 10.34, "interband_onset_eV": null, "reflectance_percent": {"450 nm": 52, "550 nm": 61, "633 nm": 68, "650 nm": 69}, "permittivity_at_633_nm": {"ε1": -10, "ε2": 11}, "interband_ε2": {"0.5 eV": 127, "0.75 eV": 54, "1 eV": 31, "1.25 eV": 24, "1.5 eV": 18, "2 eV": 11, "3 eV": 8.1, "5 eV": 6.8}, "plasmonic_quality_−ε1/ε2_at_633_nm": 0.92, "colour_CIELAB": {"L*": 82, "a*": 3, "b*": 9, "C*": 9}, "sunlight_absorbed_by_an_opaque_piece_percent": 31, "daylight_through_a_10_nm_film_percent": 38, "width_of_hyperbolic_range_eV": 0.0, "absorption_of_a_small_sphere_in_water_um2_per_um3": {"400 to 700 nm": 26, "700 to 1350 nm": 4.1}, "mean_interband_ε2_from_800_to_2500_nm": 42}, "structure": {"cell": {"a": 5.056, "c": 37.149}, "sites": [["Y", "6c", 0, 0, 0.3523], ["Y", "6c", 0, 0, 0.4494], ["Cu", "3a", 0, 0, 0], ["Cu", "6c", 0, 0, 0.112], ["Cu", "6c", 0, 0, 0.2216], ["Cu", "9d", 0.5, 0, 0.5], ["Cu", "18h", 0.1661, 0.8339, 0.7241]], "relaxed_in": "r²SCAN", "starting_structure": "a calculated one from the Alexandria database"}, "ground_state": {"method": "r²SCAN", "program": "dft", "energy_above_hull_meV_per_atom": 24, "magnetic_order": "none"}, "notes_on_the_results": {"notes": ["The free electrons' plasma energy is 3.90 eV (3.5 across c and 4.5 along c). The plasmon is given for light polarised along c, where the crystal conducts best. That polarisation's ε₁ first rises through zero at 3.64 eV, but with an ε₂ of 5.2 that is too damped to count as a plasmon. The lowest zero that is sharp, or has little loss, is the plasmon at 10.34 eV.", "Up to 8 eV, the mean ε₂ of the transitions between bands has a local peak of 8.2 at 4.7 eV. For light polarised along c, the ε₂ of the transitions between bands is already over 1 at 0.3 eV, the lowest energy that is looked at, so no onset is given. A clear window, in which it stays under 1 just above the plasmon, is looked for only where the plasmon lies under 5 eV.", "At 633 nm, depending on the polarisation, it reflects 66% across c and 71% along c, a contrast of 5 points.", "The absorption of a small sphere of it in water has no strong, clear peak between 0.5 and 5 eV, but rises to 76 μm² per μm³ by 5 eV. The sphere's plasmon needs ε₁ near −3.5 and a small ε₂.", "From 3.64 eV to 4.34 eV, ε₁ is negative for one polarisation and positive for another, and that is the widest of several such stretches. But to count as hyperbolic it has to be larger in size than ε₂ in both, and no such range is 0.05 eV wide. Within that stretch it comes nearest at 4.15 eV, where ε is −0.78 + 8.0i across c and 0.75 + 7.4i along c."]}, "run_times": {"this_property": ["r²SCAN single point with independent-particle optics (18 atoms, 338 k-points, 169-point k-mesh for the optics, 262 bands, k·p interpolation between the k-points): 59 s on 16 vCPUs (AMD EPYC)."]}}